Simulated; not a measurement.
{"formula": "C28H28CuN2O8", "space_group": "P-1", "property": "orbital make-up of the electronic states", "method": {"name": "r²SCAN+rVV10, with Löwdin's projections of the states", "program": "our DFT code", "known_error": "In our tests on 61 crystals, our DFT code and VASP agreed within 0.05 eV on a centre and 1 point on a share nine times in ten, but another choice of orbitals often changes a share by 10 to 60% of itself, and typically moves a centre by 0.1 eV, or by 0.3 for an early metal's d and 0.7 for a metal's p."}, "notes": ["Our DFT code projects the states on free atoms' orbitals, made orthogonal by Löwdin's method, and our own script averages over energy, so counts and shares are approximate.", "A shell's centre is the mean energy of the middle 80% of its filled states, over all its element's atoms, and its marks are the means around their 10% and 90% points. Its count includes its share of the bonds, so a formally empty shell has one too.", "What a shell has below the lowest energy that is counted, as in the 2s bands of N, O and F, is left out, so its count can be short.", "Energies are from the valence-band top, and states are counted down to −12 eV. A shell may have gaps between its marks, so its centre is a mean and needn't be a level. Weight in a distant band can pull a mark far out, and the centre too.", "The shares of the highest filled and the lowest empty state are means over any states that are degenerate with them. Those within 0.3 eV can differ, since a flatter band nearby can outweigh that state.", "The rest of the states lies in shells that aren't named, such as most elements' outer s, or in no orbital, as between the atoms. Most metals' empty p shells aren't projected on, so their neighbours' counts and shares take in part of that weight.", "The remaining notes are on the crystal's structure and ground state.", "r²SCAN binds monovalent Cu in oxides too weakly against divalent Cu and the metal, by about 0.1 eV for each Cu atom in our test against measurement. So it makes Cu₂O unstable against CuO and Cu, though the real one is stable.", "Without a U, the gap in r²SCAN+rVV10 of a compound with moments on an open d shell can be several times too narrow.", "r²SCAN+rVV10 can choose the wrong magnetic order, or give one to a crystal that really has none."], "caution": "The crystal's structure or ground state is in some doubt; see the notes after the results.", "structure": {"cell": {"a": 7.532, "b": 7.584, "c": 11.101, "alpha": 83.39, "beta": 77.68, "gamma": 88.39}, "sites": [["N", "2i", 0.1464, 0.7794, 0.9754], ["H", "2i", 0.0366, 0.6533, 0.1486], ["H", "2i", 0.0983, 0.6446, 0.6828], ["H", "2i", 0.141, 0.1895, 0.6285], ["H", "2i", 0.2014, 0.5021, 0.356], ["H", "2i", 0.1897, 0.3632, 0.1073], ["H", "2i", 0.2769, 0.2896, 0.3155], ["H", "2i", 0.2696, 0.8871, 0.7997], ["H", "2i", 0.3185, 0.3633, 0.4524], ["H", "2i", 0.3177, 0.1035, 1.0215], ["H", "2i", 0.388, 0.7902, 0.571], ["H", "2i", 0.4351, 0.6088, 0.7443], ["H", "2i", 0.444, 0.2937, 0.7848], ["H", "2i", 0.4303, 0.9979, 0.2663], ["H", "2i", 0.4561, 0.7231, 0.0848], ["Cu", "1a", 0, 0, 0], ["C", "2i", 0.0258, 0.1989, 0.5837], ["C", "2i", 0.0432, 0.2843, 0.4647], ["C", "2i", 0.1091, 0.7107, 0.5894], ["C", "2i", 0.1271, 0.6367, 0.0606], ["C", "2i", 0.1378, 0.8802, 0.3508], ["C", "2i", 0.1519, 0.9686, 0.2235], ["C", "2i", 0.2196, 0.3645, 0.3934], ["C", "2i", 0.2134, 0.4769, 0.0372], ["C", "2i", 0.2587, 0.7687, 0.8652], ["C", "2i", 0.2718, 0.7891, 0.528], ["C", "2i", 0.2885, 0.8748, 0.4078], ["C", "2i", 0.3247, 0.4622, 0.9211], ["C", "2i", 0.3494, 0.6133, 0.8356], ["C", "2i", 0.4134, 0.2899, 0.8859], ["O", "2i", 0.0126, 0.9687, 0.1761], ["O", "2i", 0.3039, 0.1404, 0.9353], ["O", "2i", 0.3028, 0.0385, 0.1674], ["O", "2i", 0.4489, 0.9491, 0.3503]], "relaxed_in": "r²SCAN+rVV10", "starting_structure": "a measured one from the Crystallography Open Database"}, "values": {"filled_shells": {"N 2p": {"electrons_per_atom": 3.2, "centre_eV": -5.22, "lower_mark_eV": -8.5, "upper_mark_eV": -2.3}, "H 1s": {"electrons_per_atom": 0.6, "centre_eV": -6.08, "lower_mark_eV": -9.7, "upper_mark_eV": -3.3}, "Cu 3d": {"electrons_per_atom": 9.3, "centre_eV": -2.45, "lower_mark_eV": -4.8, "upper_mark_eV": -1.0}, "C 2p": {"electrons_per_atom": 2.7, "centre_eV": -5.42, "lower_mark_eV": -9.4, "upper_mark_eV": -1.8}, "O 2p": {"electrons_per_atom": 4.7, "centre_eV": -4.44, "lower_mark_eV": -8.7, "upper_mark_eV": -1.5}}, "shares_within_0.3_eV_of_the_valence_band_top_percent": {"C 2p": 73, "O 2p": 23, "H 1s": 3, "the rest": 1}, "shares_within_0.3_eV_of_the_conduction_band_bottom_percent": {"Cu 3d": 59, "O 2p": 15, "N 2p": 11, "C 2p": 5, "H 1s": 1, "the rest": 9}, "shares_of_the_highest_filled_state_percent": {"C 2p": 74, "O 2p": 23, "H 1s": 3, "the rest": 1}, "shares_of_the_lowest_empty_state_percent": {"Cu 3d": 59, "O 2p": 14, "N 2p": 11, "C 2p": 5, "H 1s": 1, "the rest": 9}, "other_spins_edge_below_the_valence_band_top_eV": 0.0, "other_spins_edge_above_the_conduction_band_bottom_eV": 1.11, "top_and_bottom_have_opposite_spins": true}, "ground_state": {"method": "r²SCAN+rVV10", "program": "our DFT code", "energy_above_hull_meV_per_atom": 183, "magnetic_order": "ferromagnetic", "kind_of_order_is_decided_in_this_method": false}, "notes_on_the_results": {"notes": ["The remaining notes are on the crystal's structure and ground state.", "The magnetic order is undecided, since the lowest states are too close to rank with confidence. The spins lie 7.5 Å or more apart and hardly couple, so they would be paramagnetic at all but the lowest temperatures."]}, "run_times": {"this_property": ["Our DFT code, r²SCAN+rVV10 single point with density of states (67 atoms, 48 k-points, 384-point k-mesh for the density of states, spin-polarised): 7.3 min on 16 vCPUs (AMD EPYC)."]}}